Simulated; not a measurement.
{"formula": "YSc2N3", "space_group": "P-3m1", "property": "point defect", "of": {"defect": "interstitial N"}, "method": {"name": "HSE06 supercell at one k-point, with the atoms held where r²SCAN left them after a search in PBEsol, and corrected for its size", "program": "VASP 6.6.1, with our DFT code for the band gap and the permittivities, our DFT code for the step to the valence-band top, and pydefect 0.10.1 for the correction", "known_error": "This sort of defect wasn't checked systematically, but donors' levels deeper than 0.1 eV were 0.3 eV from measured ones on average, and anion vacancies' 0.5 eV. Any check of this hybrid's levels against measurement, here or in the notes, used r²SCAN's step from the supercell's highest filled level to the valence-band top. None was repeated with the hybrid's own step, which is used here. That step is calculated in our DFT code, and is taken to be the same in VASP."}, "notes": ["Each charge's spin was chosen at a k-point that splits degenerate levels, and in PBEsol unless another came close there, so a higher one may be the true one. Only its likeliest places were calculated, so a lower one may have been missed. Only the nearest neighbours are listed, so longer bonds may be left out."], "caution": "Some of these results are doubtful; see the notes after them.", "structure": {"cell": {"a": 3.278, "c": 8.029}, "sites": [["Y", "1a", 0, 0, 0], ["Sc", "2d", "1/3", "2/3", 0.3404], ["N", "1b", 0, 0, 0.5], ["N", "2d", "1/3", "2/3", 0.8198]], "relaxed_in": "r²SCAN", "starting_structure": "a calculated one from the Open Quantum Materials Database"}, "values": {"host_band_gap_eV": 0.91, "stable_charges": [2, 1, 0, -1], "transition_levels": [{"charges": "+2/+1", "above_valence_band_eV": 0.24, "below_conduction_band_eV": 0.67}, {"charges": "+1/0", "above_valence_band_eV": 0.7, "below_conduction_band_eV": 0.21}, {"charges": "0/-1", "above_valence_band_eV": 0.78, "below_conduction_band_eV": 0.13}]}, "ground_state": {"method": "r²SCAN", "program": "our DFT code", "energy_above_hull_meV_per_atom": 54, "magnetic_order": "none"}, "notes_on_the_results": {"notes": ["Charges from +3 to −3 were calculated, in a supercell of 54 atoms whose images lie 9.8 Å apart. There, at one mean-value k-point, away from Γ, VASP relaxed 25 defect structures with PBEsol, and then, with r²SCAN, the best at each charge that the defect held. A relaxation stops, often at its first step in the second functional, once it is predicted to gain under 4 meV more in the first or 8 meV in the second, and that gain is counted. One that runs out of steps may have up to 50 meV left. The size correction (after Kumagai and Oba) uses a static permittivity of 59.", "VASP then ran HSE06 on five of the defect's structures and on the perfect cell, with the atoms held. Those are the states that were stable in r²SCAN or might become so, and the hybrid hasn't tested any other charge. The valence-band top is the perfect cell's highest level, moved by HSE06's own step from its k-point to the true top, and the gap of 0.9 eV is HSE06's by our DFT code. The step from the perfect cell's highest filled level to the valence-band top is 0.50 eV, by two HSE06 runs in our DFT code on r²SCAN's structures: the perfect supercell at its one k-point, and the crystal's own cell on a k-mesh. Having only one k-point shifts that level, usually downwards through the exact exchange, and counting the step from it cancels that error.", "As the Fermi level rises through the gap, the defect's charge goes from +2 to +1, then 0, then −1. (+2/+1) lies 0.24 eV above the valence-band top and 0.67 eV below the conduction-band bottom. (+1/0) lies 0.70 eV above the valence-band top and 0.21 eV below the conduction-band bottom. (0/−1) lies 0.78 eV above the valence-band top and 0.13 eV below the conduction-band bottom.", "Counting from the valence-band top, the study from r²SCAN's energies, in the same gap, has (+3/+2) at 0.13 eV; (+2/+1) at 0.37 eV; (+1/0) at 0.75 eV; (0/−1) at 0.84 eV. That study's figures are by VASP.", "At a charge of −1, it has 1 N at 1.32 Å. At a charge of 0, with one unpaired electron and 53% of the atoms' spin on two N, it has 1 N at 1.29 Å. At a charge of +1, with two unpaired electrons and 61% of the atoms' spin on two N, it has 1 N at 1.24 Å. At a charge of +2, with one unpaired electron and 62% of the atoms' spin on two N, it has 1 N at 1.20 Å.", "At a charge of 0, HSE06 leaves a force of 1.5 eV/Å, net of any in the perfect cell, on an atom, so that state might gain up to some tenths of an eV by relaxing.", "That near the valence-band top, and at so high a charge, (+2/+1) may not lie in the gap at all, given the error of the correction for the cell's size.", "The charge 0 is stable by only 0.04 eV, which is within this method's error, so it may not be stable at all.", "The remaining notes are on the crystal's structure and ground state.", "In r²SCAN, a gap as narrow as this crystal's is often half the real one, or less."]}, "run_times": {"this_property": ["Our DFT code, r²SCAN single point (6 atoms, 144 k-points): 7 s on 4 vCPUs (Intel Xeon Platinum 8488C).", "Our DFT code, HSE06 single point with band energies (6 atoms, 243 k-points, bands at 1 k-point): 19 s on 16 vCPUs (AMD EPYC).", "Our DFT code, r²SCAN single point with band energies (6 atoms, 243 k-points, bands at 4 k-points): 4 s on 4 vCPUs (Intel Xeon 6975P-C).", "Our DFT code, r²SCAN DFPT Γ-point phonons, permittivity and Born charges with their ground state (6 atoms, 400 k-points, 1,176-point k-mesh for the density and further k-points of its own for the field's response): 26 s on 16 vCPUs (AMD EPYC).", "pydefect, finite-size charge corrections, 34 runs: 2 to 3 s each on 4 vCPUs, summing to 71 s.", "Our DFT code, HSE06 single point of the perfect supercell for the step to the valence-band top (54 atoms, 1 k-point): 28 s on 16 vCPUs (Intel Xeon).", "Our DFT code, HSE06 single point with band edges for the step to the valence-band top (6 atoms, 243 k-points): 17 s on 16 vCPUs (Intel Xeon).", "Its runs, timed or not, include those on the perfect crystal, and the semilocal search for the defect's structures."]}}